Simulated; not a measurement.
{"formula": "La2CeN3", "space_group": "C2/c", "property": "band gap", "method": {"name": "HSE06, without phonons or spin–orbit coupling", "program": "dft", "known_error": "In our tests HSE06 left no gap in two magnets that are measured to have one of about 1 eV or more."}, "notes": ["The calculation keeps the crystal's symmetry, so it could miss a gap that needs orbitals or charges to order, or atoms to pair.", "The remaining notes are on the crystal's structure and ground state.", "r²SCAN leaves the 4f electron of trivalent Ce at the Fermi level, which can make an insulator a metal. A partly filled 4f shell has several states in r²SCAN, and a calculation can end in one that is up to 0.1 eV per atom above the lowest.", "r²SCAN can give a metal moments that are too large, or that the real one lacks, and can choose the wrong order."], "caution": "The crystal's structure or ground state is in some doubt; see the notes after the results.", "values": {"band_gap_eV": 0.0, "sizes_of_the_largest_moments_within_atomic_spheres_μB": {"Ce": 0.79}}, "structure": {"cell": {"a": 6.405, "b": 11.081, "c": 6.379, "beta": 109.43}, "sites": [["La", "4e", 0, 0.2485, 0.25], ["La", "4e", 0, 0.584, 0.25], ["Ce", "4e", 0, 0.9189, 0.25], ["N", "4c", 0.25, 0.25, 0], ["N", "8f", 0.2294, 0.0767, 0.499]], "relaxed_in": "r²SCAN", "starting_structure": "a calculated one from the Alexandria database"}, "ground_state": {"method": "r²SCAN", "program": "dft", "energy_above_hull_meV_per_atom": 4, "band_gap_eV": 0.0, "magnetic_order": "antiferromagnetic", "kind_of_order_is_decided_in_this_method": false}, "notes_on_the_results": {"notes": ["The remaining notes are on the crystal's structure and ground state.", "The magnetic order is undecided, since the lowest states are too close to rank with confidence."]}, "run_times": {"this_property": ["HSE06 single point with band energies, 2 runs (24 atoms, 40 k-points, bands at 13 k-points, spin-polarised): 18 to 50 min each on 32 vCPUs (Intel Xeon).", "PBEsol+U single point, 2 runs (24 atoms, 8 k-points, spin-polarised): 93 s to 2.0 min each on 4 vCPUs (Intel Xeon).", "PBEsol+U search for the lowest filling of the orbitals (24 atoms, 8 k-points, spin-polarised, light settings): 2.7 min on 4 vCPUs (Intel Xeon).", "Together these used 37 vCPU-hours."]}}